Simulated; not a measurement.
{"formula": "Pt9Cu2Zn", "space_group": "P4/mmm", "property": "orbital make-up of the electronic states", "method": {"name": "r²SCAN, with Löwdin's projections of the states", "program": "our DFT code", "known_error": "In our tests on 61 crystals, our DFT code and VASP agreed within 0.05 eV on a centre and 1 point on a share nine times in ten, but another choice of orbitals often changes a share by 10 to 60% of itself, and typically moves a centre by 0.1 eV, or by 0.3 for an early metal's d and 0.7 for a metal's p."}, "notes": ["Our DFT code projects the states on free atoms' orbitals, made orthogonal by Löwdin's method, and our own script averages over energy, so counts and shares are approximate.", "A shell's centre is the mean energy of the middle 80% of its filled states, over all its element's atoms, and its marks are the means around their 10% and 90% points. Its count includes its share of the bonds, so a formally empty shell has one too.", "In our tests against measurement (in arXiv:1505.05245 and arXiv:2007.11150), r²SCAN put the d states of Zn and Cd 1.6 to 3.2 eV too high.", "Energies are from the Fermi level, and states are counted down to −12 eV, or −17 for Zn 3d. A shell may have gaps between its marks, so its centre is a mean and needn't be a level. Weight in a distant band can pull a mark far out, and the centre too.", "Densities of states are of both spins, and are converged to about 5%, except beside narrow peaks and in dips. Those at the Fermi level are averaged over about 0.1 eV, so beside a steep edge they take in its tail.", "The rest of the states lies in shells that aren't named, such as most elements' outer s, or in no orbital, as between the atoms. Most metals' empty p shells aren't projected on, so their neighbours' counts and shares take in part of that weight.", "These states are calculated without spin–orbit coupling, which would split Pt 5d."], "values": {"filled_shells": {"Pt 5d": {"electrons_per_atom": 9.0, "centre_eV": -3.44, "lower_mark_eV": -6.1, "upper_mark_eV": -0.9}, "Cu 3d": {"electrons_per_atom": 9.7, "centre_eV": -2.37, "lower_mark_eV": -4.2, "upper_mark_eV": -1.0}, "Zn 3d": {"electrons_per_atom": 10.0, "centre_eV": -7.29, "lower_mark_eV": -7.6, "upper_mark_eV": -5.9}}, "states_at_the_fermi_level_per_eV_per_atom": 0.75, "mean_states_per_eV_per_atom_in_ranges_from_the_fermi_level": {"−1.5 to 0 eV": 1.25, "−0.3 to 0 eV": 0.65, "0 to 0.3 eV": 0.81, "0 to 1.5 eV": 0.44}, "shares_at_the_fermi_level_percent": {"Pt 5d": 79, "Cu 3d": 5, "the rest": 15}, "states_at_the_fermi_level_per_eV_per_atom_of_its_element": {"Pt 5d": 0.8, "Cu 3d": 0.25, "Zn 3d": 0.007}}, "structure": {"cell": {"a": 3.874, "c": 11.622}, "sites": [["Pt", "1a", 0, 0, 0], ["Pt", "2e", 0, 0.5, 0.5], ["Pt", "2g", 0, 0, 0.3339], ["Pt", "4i", 0, 0.5, 0.1682], ["Cu", "2h", 0.5, 0.5, 0.3348], ["Zn", "1c", 0.5, 0.5, 0]], "relaxed_in": "r²SCAN", "starting_structure": "a calculated one from the Alexandria database"}, "ground_state": {"method": "r²SCAN", "program": "our DFT code", "energy_above_hull_meV_per_atom": 0, "magnetic_order": "none"}, "notes_on_the_results": {"notes": ["Within 1.5 eV of the Fermi level the density of states, per eV and atom and averaged over about 0.1 eV, is highest (2.00) at −0.90 eV. Within 1.5 eV of the Fermi level it is lowest (0.12) at the upper end of that range."]}, "run_times": {"this_property": ["Our DFT code, r²SCAN single point with density of states (12 atoms, 243 k-points, 1,734-point k-mesh for the density of states): 25 s on 16 vCPUs (Intel Xeon)."]}}